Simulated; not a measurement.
{"formula": "Ba3CaSi2", "space_group": "Ibam", "property": "point defect", "of": {"defect": "La on Ca's site"}, "method": {"name": "r²SCAN supercell at one k-point, searched from several starting structures in PBEsol, corrected for its size, and set against HSE06's band edges", "program": "VASP 6.6.1, with our DFT code for the band edges and the permittivity, and pydefect 0.10.1 for the correction"}, "notes": ["Only the nearest neighbours are listed, so longer bonds may be left out."], "caution": "Some of these results are doubtful; see the notes after them.", "structure": {"cell": {"a": 7.693, "b": 16.066, "c": 7.276}, "sites": [["Ba", "4a", 0, 0, 0.25], ["Ba", "8j", 0.204, 0.313, 0], ["Ca", "4b", 0.5, 0, 0.25], ["Si", "8j", 0.2225, 0.6131, 0]], "relaxed_in": "r²SCAN", "starting_structure": "a calculated one from the Alexandria database"}, "values": {"host_band_gap_eV": 0.34, "stable_charges": [1, 0], "further_charges_may_be_stable": true, "transition_levels": [{"charges": "+1/0", "above_valence_band_eV": 0.34, "below_conduction_band_eV": 0.0, "kind": "shallow donor"}], "formation_energy_with_fermi_level_at_valence_band_top_eV": {"+1": -0.27, "0": 0.07}, "formation_energy_with_fermi_level_in_mid_gap_eV": -0.1, "growth_for_these_energies": {"favours_the_defect": "most", "chemical_potentials_from_elements_at_0_K_eV": {"La": -0.4, "Ca": -0.26}, "in_equilibrium_with": ["the phases into which the crystal would decompose, in its place", "elemental Ba", "solid Ba₂Si from the Materials Project", "solid BaCaSi from the Materials Project", "solid CaLa₂Si₂ (structure by analogy)"]}}, "ground_state": {"method": "r²SCAN", "program": "our DFT code", "energy_above_hull_meV_per_atom": 44, "magnetic_order": "none"}, "notes_on_the_results": {"notes": ["Charges from +1 to −1 were calculated, in a supercell of 48 atoms whose images lie 10.6 Å apart. There, at one mean-value k-point, away from Γ, VASP relaxed eleven defect structures with PBEsol, and then, with r²SCAN, the best at each charge that the defect held. A relaxation stops, often at its first step in the second functional, once it is predicted to gain under 4 meV more in the first or 8 meV in the second, and that gain is counted. One that runs out of steps may have up to 50 meV left. The size correction (after Kumagai and Oba) uses a static permittivity of 21 to 63 by axis, from our DFT code's perturbation theory with r²SCAN. That functional gives this crystal a direct gap of only 0.15 eV, so the permittivity is a rough one, from a coarse k-mesh that avoids the points of high symmetry.", "Aligned by the mean electrostatic potential, HSE06's valence-band top lies 0.18 eV below r²SCAN's, and its conduction-band bottom 0.03 eV above r²SCAN's, whose gap is 0.13 eV with the supercell's settings. Unless it is said below, a deep level stays put while those edges move, so its depth changes by that edge's shift.", "The level (+1/0) is shallow: no deeper state of its electron was found by a search that began in PBEsol, and a hydrogen-like model with a calculated band mass of 0.19 free-electron masses binds it by under 0.01 eV.", "At a charge of +1, it has 4 Si at 3.05 Å and 2 Ca at 3.68 Å, where Ca had 4 Si at 3.09 Å and 2 Ca at 3.64 Å.", "These energies put the crystal 44 meV per atom above its competing phases of other formulas, so it is taken as level with them, which narrows the chemical potentials' range or fixes them.", "Where La has a partly filled d or f shell, its levels are less sure, since r²SCAN misplaces such a shell. At a charge of −1 the extra electrons spread widely from each of the search's usual starting structures that settled in PBEsol, whose conduction band lies too low. So four distorted starting structures were relaxed again at a k-point where that band lies 0.16 eV higher. None gave a settled structure with those electrons localised in the gap. A DX centre isn't ruled out.", "With the Fermi level at the valence-band top, the formation energy is 1.35 eV at a charge of −1. By these runs that charge is never stable, and in a larger cell the defect may not keep it.", "With the Fermi level less than 0.27 eV above the valence-band top its energy is below zero, so it would form until it had pushed the Fermi level back.", "The remaining notes are on the crystal's structure and ground state.", "In r²SCAN, a gap as narrow as this crystal's is often half the real one, or less."], "on_the_method": {"known_error": "Twenty donors' levels were 0.15 eV from measured ones on average, but the seven deeper than 0.1 eV were 0.4 off and the worst 1.4; formation energies were 0.5 eV off for Schottky and Frenkel pairs, nearly all in halides, and a like calculation of neutral oxygen vacancies was 0.8 eV off."}}, "run_times": {"this_property": ["Our DFT code, r²SCAN single point, 2 runs (12 atoms): 5 s (24 k-points) and 9 s (96 k-points) on 4 vCPUs (AMD EPYC).", "Our DFT code, HSE06 single point with band energies, 3 runs (12 atoms, 32 k-points): from 2.4 min to 3.3 min (both of those: bands at 4 k-points) on 16 vCPUs, summing to 8.3 min.", "Our DFT code, r²SCAN single point with band energies (12 atoms, 48 k-points, bands at 4 k-points): 17 s on 4 vCPUs (Intel Xeon).", "Our DFT code, r²SCAN DFPT permittivity and Born charges with their ground state (12 atoms, 16 k-points): 2.3 min on 16 vCPUs (AMD EPYC).", "Our DFT code, r²SCAN DFPT Γ-point phonons with their ground state (12 atoms, 16 k-points): 9.3 min on 16 vCPUs (Intel Xeon).", "pydefect, finite-size charge corrections, 13 runs: 2 to 4 s each on 4 vCPUs (AMD EPYC), summing to 29 s.", "Its runs, timed or not, include those on the perfect crystal, and any on an element, but not those behind its hull of competing phases."]}}